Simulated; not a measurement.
{"formula": "Ge3SbTe6", "space_group": "P2_1/m", "property": "plasma frequency and Fermi velocity", "method": {"name": "r²SCAN+rVV10", "program": "The DFT code and BoltzTraP2 26.3.1", "known_error": "In our tests on 28 metals, its plasma frequencies missed the measured ones by 13% in the median and were mostly too high, most of all in the magnets Fe and FeSn, at 1.7 and 2.6 times the measured."}, "notes": ["BoltzTraP2 interpolated the bands from 714 irreducible k-points. The sums over the Fermi surface are at 300 K, without spin–orbit coupling. The plasma frequency is Drude's, unscreened. All electrons are taken to have one mean free path λ, which isn't calculated. Correlations that make electrons heavier are left out."], "caution": "The crystal's structure or ground state is in some doubt; see the notes after the results.", "values": {"plasma_frequency_eV": 1.78, "rms_fermi_velocity_1e5_m_per_s": 4.0, "resistivity_times_mean_free_path_1e-16_ohm_m2": 65.6, "lowest_plasma_frequency_eV": 1.11, "highest_plasma_frequency_eV": 2.41, "resistivity_times_mean_free_path_along_best_axis_1e-16_ohm_m2": 35.6, "resistivity_times_mean_free_path_along_worst_axis_1e-16_ohm_m2": 155}, "structure": {"cell": {"a": 13.236, "b": 4.148, "c": 12.847, "beta": 122.54}, "sites": [["Ge", "2e", -0.0117, 0.25, 0.1563], ["Ge", "2e", 0.356, 0.25, 0.9213], ["Ge", "2e", 0.7966, 0.25, 0.5316], ["Sb", "2e", 0.3715, 0.25, 0.3204], ["Te", "2e", 0.1648, 0.25, 0.9607], ["Te", "2e", 0.3862, 0.25, 0.55], ["Te", "2e", 0.5542, 0.25, 0.8988], ["Te", "2e", 0.7492, 0.25, 0.2796], ["Te", "2e", 0.8102, 0.25, 0.776], ["Te", "2e", 1.0013, 0.25, 0.3717]], "relaxed_in": "r²SCAN+rVV10", "starting_structure": "a calculated one from the Alexandria database"}, "ground_state": {"method": "r²SCAN+rVV10", "program": "dft", "energy_above_hull_meV_per_atom": 97, "magnetic_order": "none"}, "notes_on_the_results": {"notes": ["The plasma frequency is 2.41 eV along b, 1.57 at 2° from the normal to the bc plane and 1.11 at 2° from c, with a root mean square of 1.78. On their own k-mesh, these sums have 0.22 states per eV and atom at the Fermi level.", "The resistivity times λ is 35.6 × 10⁻¹⁶ Ω m² along b, 89.0 normal to the bc plane and 155 along c, with a harmonic mean of 65.6.", "The remaining notes are on the crystal's structure and ground state.", "The crystal's relaxation moved far from the starting structure."]}, "run_times": {"this_property": ["r²SCAN+rVV10 single point with band energies, 7 runs (20 atoms, 84 k-points): from 37 s (bands at 44 k-points) to 2.5 min (bands at 714 k-points) on 16 vCPUs, summing to 9.5 min.", "BoltzTraP2, band interpolation and Boltzmann transport, 4 runs (20 atoms, 7 bands): from 2 s (44 irreducible k-points) to 4 s (714 irreducible k-points) on 4 vCPUs (AMD EPYC), summing to 11 s.", "Together these used 2.5 vCPU-hours."]}}